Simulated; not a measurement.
{"formula": "CaGe2VO7", "space_group": "C2", "property": "magnetic ground state among collinear orders", "method": {"name": "r²SCAN+U (U = 1 eV on V)", "program": "dft", "known_error": "On oxides and halides with a U in our tests, it told rightly whether a magnet has a net moment or is an antiferromagnet in 158 of 184, missed measured ordered moments by 0.3 μB on average, and gave an order to 10 of 11 that really have none. Its competing phases and elements may have used one too. Put on one zero, their energies agreed within 0.13 meV per atom in nine of ten, but about one magnetic run in fifty ended in another state."}, "notes": ["The moments are spins alone, and a site's is that within a sphere whose radius is about 0.4 of its atom's shortest bond.", "A label such as O4 counts that element's sites, in the structure's order.", "A U can give moments to a compound with one d electron that really has none, as it does the metal SrVO₃, and VO₂, whose ions really pair."], "caution": "Some of these results are doubtful; see the notes after them.", "values": {"magnetic_order": "ferromagnetic", "kind_of_order_is_decided_in_this_method": true, "net_moment_μB_per_formula_unit": 1.0, "magnetisation_T": 0.087, "site_moments_μB": {"V": 0.81, "O4": -0.04}, "list_of_orders": [{"order": "parallel spins", "energy_meV_per_magnetic_atom": 0}, {"order": "spins opposed in half of the V–V pairs at 4.73 Å and none at 5.41 Å", "energy_meV_per_magnetic_atom": 1.0}, {"order": "spins opposed in none of the V–V pairs at 4.73 Å and half at 5.41 Å", "energy_meV_per_magnetic_atom": 1.2}, {"order": "spins opposed in all of the V–V pairs at 4.73 Å and none at 5.41 Å", "energy_meV_per_magnetic_atom": 2.0}]}, "structure": {"cell": {"a": 6.785, "b": 8.43, "c": 4.732, "beta": 99.27}, "sites": [["Ca", "2a", 0, 0, 0], ["Ge", "4c", 0.2238, 0.274, 0.4265], ["V", "2a", 0, 0.5997, 0], ["O", "2b", 0, 0.1833, 0.5], ["O", "4c", 0.1105, 0.7839, 0.257], ["O", "4c", 0.177, 0.4488, 0.2334], ["O", "4c", 0.2104, 0.6221, 0.7995]], "relaxed_in": "r²SCAN+U (U = 1 eV on V)", "starting_structure": "a calculated one from the Alexandria database"}, "ground_state": {"method": "r²SCAN+U", "program": "dft", "energy_above_hull_meV_per_atom": 63}, "notes_on_the_results": {"notes": ["By their coarse meshes of k-points, the list's energies can be several meV off.", "This is the lowest state found from eight collinear starts. The list's distances and energies, per V, are from rougher runs with fewer k-points, on the structure relaxed from parallel spins. With the full k-points, and relaxed only where that promised a gain, the best other state of short period lies 1.2 meV per V higher. An order that turns over less often, as with two layers up and two down, lies closer to parallel spins, at +1.0 meV per V with the full k-points, but isn't counted as the best other state. The list leaves out further states, from +2.5 up.", "The electrons with a U may settle in several states, and this is the lowest that a search found in this cell."]}}